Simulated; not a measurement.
{"formula": "Rb3SmY2S6", "space_group": "C2/m", "property": "refractive index and optical absorption", "method": {"name": "r²SCAN+rVV10 by independent particles, moved to HSE06's gap, without excitons, local fields, phonons or spin–orbit coupling", "program": "our DFT code", "known_error": "We have no test with 4f electrons held in the core, and in our tests on 54 other crystals with direct gaps over 1.2 eV, it missed the refractive index measured below the gap by 3% on average."}, "notes": ["The 4f electrons of Sm are held in the core, so every transition from or to them is missing, and the real crystal can absorb light below these onsets.", "The onsets share the error of HSE06's gap. In our tests on six semiconductors with 4f electrons in the core, HSE06's gap was narrower than the measured one, mostly an edge of absorption, by 0.35 eV on average and by up to 0.6.", "Coordinates of k are in the reciprocal axes of the conventional cell.", "The remaining notes are on the crystal's structure and ground state.", "Sm is calculated as trivalent, with its 4f electrons held in the core, so their moment and levels are left out. Its PAW file is pslibrary's, regenerated with an added f projector that was set by agreement with VASP.", "Sm's empty 4f level may really lie below the conduction band, and narrow the gap.", "The gap in r²SCAN+rVV10 is usually too narrow, unless a real 4f level lies inside it."], "structure": {"cell": {"a": 7.058, "b": 12.225, "c": 7.969, "beta": 107.18}, "sites": [["Rb", "2a", 0, 0, 0], ["Rb", "4g", 0, 0.3342, 0], ["Sm", "2d", 0, 0.5, 0.5], ["Y", "4h", 0, 0.1667, 0.5], ["S", "4i", 0.2268, 0, 0.6951], ["S", "8j", 0.2342, 0.3309, 0.6953]], "relaxed_in": "r²SCAN+rVV10", "starting_structure": "a calculated one from the Alexandria database"}, "values": {"refractive_index_at_long_wavelengths": 2.14, "electronic_permittivity": 4.59, "refractive_index_at_589_nm": 2.24, "refractive_index_at_589_nm_by_polarisation": {"perpendicular to the ab plane": 2.17, "along a": 2.27, "along b": 2.28}, "birefringence_at_long_wavelengths": 0.085, "birefringence_at_589_nm": 0.107, "abbe_number": 15, "onset_of_direct_absorption_at_1_per_μm_eV": 3.84, "onset_above_band_gap_eV": 0.62, "onset_of_direct_absorption_at_10_per_μm_eV": 3.91, "direct_absorption_at_589_nm_per_μm": 0, "efficiency_of_an_ideal_solar_cell_0.5_μm_thick_by_direct_absorption_percent": 0.2}, "ground_state": {"method": "r²SCAN+rVV10", "program": "our DFT code", "energy_above_hull_meV_per_atom": 1, "magnetic_order_without_4f_moments": "none"}, "notes_on_the_results": {"notes": ["Every transition is moved up by 0.63 eV, which makes the least direct gap 3.58 eV, as in HSE06. The band gap in HSE06 is 3.22 eV, and without phonons nothing is absorbed between the two.", "The transition across r²SCAN+rVV10's least direct gap, at a point near k = (0.49, 0.35, −0.47), is weak: its Kane energy 2|p|²/m is 0.01 eV, as a mean over polarisations. The first transition at that point whose mean Kane energy is 1 eV or more lies 0.32 eV higher.", "Up to 11 eV, the mean ε₂, smoothed by 0.1 eV, has peaks of 6.6 at 4.6 eV and 7.5 at 7.0 eV."]}, "run_times": {"this_property": ["Our DFT code, HSE06 single point with band energies (12 atoms, 30 k-points, bands at 5 k-points): 1.9 min on 16 vCPUs (Intel Xeon).", "Our DFT code, r²SCAN+rVV10 single point with independent-particle optics (12 atoms, 60 k-points, 30-point k-mesh for the optics, 122 bands, k·p interpolation between the k-points): 94 s on 4 vCPUs (Intel Xeon).", "Our DFT code, r²SCAN+rVV10 single point with independent-particle optics (12 atoms, 60 k-points, 1 k-point for the optics, 41 empty bands): 41 s on 4 vCPUs (Intel Xeon).", "Together these used 40 vCPU-minutes."]}}